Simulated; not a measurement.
{"formula": "La2Pt3AgZn4", "space_group": "P-4m2", "property": "orbital make-up of the electronic states", "method": {"name": "r²SCAN, with Löwdin's projections of the states", "program": "our DFT code", "known_error": "In our tests on 61 crystals, our DFT code and VASP agreed within 0.05 eV on a centre and 1 point on a share nine times in ten, but another choice of orbitals often changes a share by 10 to 60% of itself, and typically moves a centre by 0.1 eV, or by 0.3 for an early metal's d and 0.7 for a metal's p."}, "notes": ["Our DFT code projects the states on free atoms' orbitals, made orthogonal by Löwdin's method, and our own script averages over energy, so counts and shares are approximate.", "A shell's centre is the mean energy of the middle 80% of its filled states, over all its element's atoms, and its marks are the means around their 10% and 90% points. Its count includes its share of the bonds, so a formally empty shell has one too.", "In our tests against measurement (in arXiv:1505.05245 and arXiv:2007.11150), r²SCAN put the d states of Zn and Cd 1.6 to 3.2 eV too high.", "Energies are from the Fermi level, and states are counted down to −12 eV, or −17 for La 5d and Zn 3d. A shell may have gaps between its marks, so its centre is a mean and needn't be a level. Weight in a distant band can pull a mark far out, and the centre too.", "Densities of states are of both spins, and are converged to about 5%, except beside narrow peaks and in dips. Those at the Fermi level are averaged over about 0.1 eV, so beside a steep edge they take in its tail.", "The d shell of La is wide enough to take in part of the neighbours' states, so its weight in the filled states and at the Fermi level can be too high.", "The f shell of La is empty in the free atom, so its count is mixed in from other states, and its weight in the filled states and at the Fermi level depends much on the projection.", "These states are calculated without spin–orbit coupling, which would split Pt 5d."], "caution": "Some of these results are doubtful; see the notes after them.", "values": {"filled_shells": {"La 5d": {"electrons_per_atom": 2.3, "centre_eV": -2.75, "lower_mark_eV": -6.3, "upper_mark_eV": -0.3}, "La 4f": {"electrons_per_atom": 0.2, "centre_eV": -2.14, "lower_mark_eV": -5.0, "upper_mark_eV": -0.2}, "Pt 5d": {"electrons_per_atom": 9.2, "centre_eV": -3.31, "lower_mark_eV": -5.2, "upper_mark_eV": -2.2}, "Ag 4d": {"electrons_per_atom": 9.8, "centre_eV": -5.28, "lower_mark_eV": -6.7, "upper_mark_eV": -3.9}, "Zn 3d": {"electrons_per_atom": 10.0, "centre_eV": -7.44, "lower_mark_eV": -7.7, "upper_mark_eV": -6.8}}, "states_at_the_fermi_level_per_eV_per_atom": 0.53, "mean_states_per_eV_per_atom_in_ranges_from_the_fermi_level": {"−1.5 to 0 eV": 0.36, "−0.3 to 0 eV": 0.49, "0 to 0.3 eV": 0.59, "0 to 1.5 eV": 0.63}, "shares_at_the_fermi_level_percent": {"La 5d": 35, "Pt 5d": 13, "La 4f": 5, "Ag 4d": 1, "Zn 3d": 1, "the rest": 45}, "states_at_the_fermi_level_per_eV_per_atom_of_its_element": {"La 5d": 0.93, "La 4f": 0.12, "Pt 5d": 0.24, "Ag 4d": 0.075, "Zn 3d": 0.01}}, "structure": {"cell": {"a": 4.218, "c": 10.999}, "sites": [["La", "2g", 0, 0.5, 0.2562], ["Pt", "1a", 0, 0, 0], ["Pt", "2g", 0, 0.5, 0.6368], ["Ag", "1b", 0.5, 0.5, 0], ["Zn", "1c", 0.5, 0.5, 0.5], ["Zn", "1d", 0, 0, 0.5], ["Zn", "2g", 0, 0.5, 0.8673]], "relaxed_in": "r²SCAN", "starting_structure": "a calculated one from the Alexandria database"}, "ground_state": {"method": "r²SCAN", "program": "our DFT code", "energy_above_hull_meV_per_atom": 48, "magnetic_order": "none"}, "notes_on_the_results": {"notes": ["Within 1.5 eV of the Fermi level the density of states, per eV and atom and averaged over about 0.1 eV, is highest (0.76) at +0.60 eV. Within 1.5 eV of the Fermi level it is lowest (0.22) at −1.00 eV.", "The rest of the states lies in shells that aren't named, such as most elements' outer s, or in no orbital, as between the atoms. At the Fermi level it is so large that the named shells are a poor description. Most metals' empty p shells aren't projected on, so their neighbours' counts and shares take in part of that weight."]}, "run_times": {"this_property": ["Our DFT code, r²SCAN single point with density of states (10 atoms, 324 k-points, 1,536-point k-mesh for the density of states): 42 s on 16 vCPUs (AMD EPYC)."]}}